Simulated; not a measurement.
{"formula": "Cs2PuCl6", "space_group": "P-3m1", "property": "Bader charges", "method": {"name": "r²SCAN+U (U = 1 eV on Pu), with Bader's analysis of the density", "program": "our DFT code", "known_error": "In our tests on over 100 crystals, our DFT code's and VASP's mean charges of an element differed by 0.01 e in the median, and by about 0.3 e at most, in perchlorates, where our DFT code's match a calculation with all the electrons."}, "notes": ["A Bader charge is not an oxidation state: in a salt it's usually smaller, and in an alloy it also counts how the atoms share the space.", "Our own script averages the atoms' charges, and gives any maximum of the density on a bond between two like atoms of a non-metal or metalloid to those atoms.", "The values leave out spin–orbit coupling.", "The remaining notes are on the crystal's structure and ground state.", "r²SCAN+U can choose the wrong magnetic order, or give one to a crystal that really has none."], "caution": "The crystal's structure or ground state is in some doubt; see the notes after the results.", "values": {"mean_charges_e": {"Cs": 0.89, "Pu": 2.29, "Cl": -0.68}, "mean_basin_volumes_Å3": {"Cs": 38.6, "Pu": 17.9, "Cl": 33.7}}, "structure": {"cell": {"a": 7.524, "c": 6.07}, "sites": [["Cs", "2d", "1/3", "2/3", 0.2656], ["Pu", "1a", 0, 0, 0], ["Cl", "6i", 0.1671, 0.8329, 0.7643]], "relaxed_in": "r²SCAN+U (U = 1 eV on Pu)", "starting_structure": "a measured one from the Crystallography Open Database"}, "ground_state": {"method": "r²SCAN+U", "program": "our DFT code", "energy_above_hull_meV_per_atom": 0, "magnetic_order": "ferromagnetic", "kind_of_order_is_decided_in_this_method": false}, "repeats": [{"of": "Bader's analysis", "report": ["The program critic2 divided VASP's r²SCAN+U density of our DFT code's structure among the atoms by Bader's method.", "VASP can't search for the lowest filling of the f orbitals, so it was started from the one that our DFT code found, and kept that.", "Bader charges, in e, as each element's mean: Cs +0.89, Pu +2.29 and Cl −0.68."]}], "notes_on_the_results": {"notes": ["The remaining notes are on the crystal's structure and ground state.", "The ground state's moments on plutonium are the spins alone, without the orbital moments that spin–orbit coupling brings. The real moments on plutonium, and their order, may be quite different, or they may vanish.", "The magnetic order is undecided, since the lowest states are too close to rank with confidence.", "The gap depends on the order: in r²SCAN+U and on the same k-points, another state, with opposed spins and no net moment, has a gap that is 0.07 eV wider.", "An order of the f orbitals strains the crystal by up to 0.7% and shifts atoms by up to 0.03 Å, which is averaged out in the structure that is given."]}, "run_times": {"this_property": ["Our DFT code, r²SCAN+U single point with Bader charges (9 atoms, 6×6×6 k-mesh, spin-polarised): 26 s on 16 vCPUs (AMD EPYC)."]}}